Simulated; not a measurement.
{"formula": "YAsO", "space_group": "Imm2", "property": "electric field gradients and quadrupole couplings", "method": {"name": "r²SCAN", "program": "dft", "known_error": "In our tests on 74 crystals, 83 quadrupole couplings of various elements lay typically 10% from the measured ones, and within 25% four times in five, though small ones can be far off."}, "notes": ["The gradients are for atoms at rest. Vzz is the tensor's principal value of largest size. A coupling is the size of eQVzz/h, for the isotope's tabulated quadrupole moment Q (Stone, IAEA, INDC(NDS)-0833, 2021). A site's number counts its element's sites in the structure's order."], "caution": "Some of these results are doubtful; see the notes after them.", "values": {"sites": {"Y": {"Vzz_1e21_V_per_m2": 4.78, "asymmetry": 0.09}, "As1": {"Vzz_1e21_V_per_m2": -31.5, "asymmetry": 0.34, "Vzz_axis": "along b", "isotope": "75As", "quadrupole_coupling_size_MHz": 237, "highest_NQR_line_MHz": 121}, "As2": {"Vzz_1e21_V_per_m2": -31.5, "asymmetry": 0.12, "Vzz_axis": "along b", "isotope": "75As", "quadrupole_coupling_size_MHz": 237, "highest_NQR_line_MHz": 119}, "O": {"Vzz_1e21_V_per_m2": 0.62, "asymmetry": 0.11, "isotope": "17O", "quadrupole_coupling_size_MHz": 0.384, "highest_NQR_line_MHz": 0.115}}}, "structure": {"cell": {"a": 3.938, "b": 14.19, "c": 3.96}, "sites": [["Y", "4d", 0, 0.174, 0], ["As", "2a", 0, 0, 0.4982], ["As", "2b", 0, 0.5, 0.4138], ["O", "4d", 0, 0.2494, 0.5005]], "relaxed_in": "r²SCAN", "starting_structure": "a guess, made by putting other elements into another crystal's structure, and relaxing or resizing it with learned potentials"}, "ground_state": {"method": "r²SCAN", "program": "dft", "energy_above_hull_meV_per_atom": 8, "magnetic_order": "none"}, "notes_on_the_results": {"notes": ["By Löwdin's projections, As1's p orbital along the axis of Vzz holds 1.53 electrons, and the two across it 1.02 each on average; As2's p orbital along the axis of Vzz holds 1.53 electrons, and the two across it 1.02 each on average. These counts move charge from anions to cations, so they compare only between sites with like neighbours, and to about 0.03 electron. In our tests such counts followed large changes of a gradient, but not always those of about 10%.", "At Y and O, a coarser mesh of k-points may change the gradient by up to a quarter, or by 0.04 × 10²¹ V/m² where it is small."]}, "run_times": {"this_property": ["r²SCAN single point with electric field gradients (6 atoms, 3,969 k-points): 31 s on 16 vCPUs (AMD EPYC).", "r²SCAN single point with electric field gradients (6 atoms, 1,728 k-points): 48 s on 4 vCPUs (AMD EPYC).", "r²SCAN single point (6 atoms, 800 k-points): 25 s on 4 vCPUs (AMD EPYC).", "Together these used 13 vCPU-minutes."]}}